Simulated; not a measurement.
{"material": "Pm-3m Ti₃AlN(100) on P4/nmm CuMnAs(001)", "family": "joints between two conductors", "design": {"substrate": "CuMnAs", "film": "Ti3AlN", "fit": 1}, "method": "One abrupt interface between two stoichiometric slabs in vacuum, at 0 K, with the film strained to the substrate. Indices are on the axes of each space group's standard setting. Each crystal was relaxed beforehand in r²SCAN+rVV10 in VASP. The learned potential PET-MAD ranked its faces and endings, and with D3 chose the arrangement, and but for magnetic metals and some other magnets set the film's thinning and inner displacements and each slab's far face, which DFT holds as they are. r²SCAN+rVV10 in our DFT code (PAW, 480 eV, dipole correction) relaxed up to 6 Å on each side of the interface, and the same atoms of each slab alone, for up to three pairs of endings. The values are those of the pair with the highest work of separation less the cost of its two cuts, which is the potential's less what the bare slabs gain in DFT.", "check_against_measurements": {"summary": "The works were compared with published values for 30 pairs. The 6 pairs of solid elements, whose values rest on estimated surface energies, were 0.27 J/m² off (root mean square), but the 24 of a metal on a carbide, nitride or boride, mostly measured as liquid drops and then raised by 28% (the median by which the solid metals' calculated surface energies exceed their liquids' measured surface tensions), were 1.3 J/m² too high on average, and their differences hardly beat predicting none (1.15 against 1.26 J/m²). The work functions of 41 faces, nearly all of elements, were 0.31 eV off, and 0.11 eV too low on average. Works between other compounds, and the distance, are unchecked. About a fifth of the library was added after this comparison: most of its magnets, ordered alloys and semimetals, every crystal of over 24 atoms, and those with Pr, Nd or a noble gas.", "properties": {"work of separation": {"bar": "missed, with an error in a change of 1.18 J/m², against a bar of 0.45 and 1.44 for predicting no change", "least_change_taken_as_resolved": "1.45 J/m²"}, "contact potential": {"bar": "missed, with an error in a change of 0.41 eV, against a bar of 0.30 and 0.82 for predicting no change", "least_change_taken_as_resolved": "0.45 eV"}}}, "warnings": ["r²SCAN often makes a magnetic metal's moments too large, as it may CuMnAs's.", "Nothing tests how far the two crystals would react in time, or whether this interface could be grown. Other faces, endings or oxygen contents can give very different values."], "substrate": {"formula": "CuMnAs", "space_group": "P4/nmm", "lattice_lengths_A": [3.777, 3.777, 6.269], "face": "(001)", "cells_in_the_ending": 1, "outer_planes_before_relaxing": "Cu₂, As at 1.7 Å, Mn at 2.1 Å", "on_the_relaxed_bare_face": "each element's outermost atom lies at a depth of 0.0 Å for Cu, 1.5 Å for As and 1.9 Å for Mn", "space_group_note": "The group is that without the spins. The cell was relaxed in a magnetic order of lower symmetry.", "bare_work_function_eV": 4.68}, "film": {"formula": "Ti3AlN", "space_group": "Pm-3m", "lattice_lengths_A": [4.11, 4.11, 4.11], "face": "(100)", "cells_in_the_ending": 1, "outer_planes_before_relaxing": "TiAl, Ti₂N at 2.1 Å", "on_the_relaxed_bare_face": "each element's outermost atom lies at a depth of 0.0 Å for Ti, 0.1 Å for Al and 2.0 Å for N", "note": "The lattice lengths are the unstrained crystal's, and the bare levels the strained film's.", "bare_work_function_eV": 3.91}, "fit": "4 cells of Ti₃AlN(100) on 5 of CuMnAs(001), with [001] along [120], in 71.3 Å² and 120 atoms; the film is strained by +2.8% and +2.8% in the plane and −2.4% along its normal", "values": {"work_of_separation_J_per_m2": 3.15, "shortest_distance_across_A": 2.41, "contact_potential_eV": -0.77}, "standard_errors": {}, "definitions": {"work_of_separation_J_per_m2": "The energy to part the interface into two relaxed slabs, with the film still strained.", "shortest_distance_across_A": "The shortest distance between an atom of the substrate and one of the film.", "contact_potential_eV": "The film's work function less the substrate's, on the bare faces that join."}, "search": ["the learned potential PET-MAD, with D3's dispersion, relaxed 32 placings of 4 pairs of endings, and has a work of separation of 3.36 J/m² for this one", "CuMnAs ends, before relaxing and in one cell of its face, in Cu₂, As at 1.7 Å, Mn at 2.1 Å", "Ti₃AlN ends, before relaxing and in one cell of its face, in TiAl, Ti₂N at 2.1 Å", "the potential has no spin, and was given Ti in place of Mn", "in the search, magnetic CuMnAs kept its bulk's structure throughout"], "other_endings": ["in the same DFT with Ti₃AlN ending in Ti₂N, TiAl at 2.1 Å, which ranks 0.32 J/m² behind: contact potential −0.81 eV and work of separation 2.86 J/m², with a bare work function of 3.87 eV for Ti₃AlN and N–Cu nearest across (its joined cell's furthest atom, of Ti, moved 0.54 Å)", "in the same DFT with CuMnAs ending in As, Mn at 0.5 Å, Mn at 2.5 Å, As at 3.0 Å and Ti₃AlN ending in Ti₂N, TiAl at 2.1 Å, which ranks 0.92 J/m² behind: contact potential −1.49 eV and work of separation 2.31 J/m², with a bare work function of 5.35 eV for CuMnAs, a bare work function of 3.87 eV for Ti₃AlN and N–Mn nearest across (its joined cell's furthest atom, of Ti, moved 0.58 Å)"], "bonding": "shortest distance across 2.41 Å (Al–Cu, the film's atom first); contacts within 1.17 times their covalent radii and 0.7 Å of both atoms' shortest: Al–Cu 16.8 per nm² at 2.41–2.75 Å, Ti–Cu 16.8 per nm² at 2.52–2.77 Å", "magnetism": ["bulk CuMnAs is antiferromagnetic, with 4.0 µB on Mn, which came lowest from 8 collinear starts in VASP's r²SCAN before it was relaxed, by 18 meV for each magnetic atom; longer and non-collinear orders weren't tried, and the real crystal's may differ", "in our DFT code's spheres, which differ from VASP's, its magnetic atoms nearest the interface have 3.9 to 4.0 µB on Mn, against 3.9 µB on Mn at the bare face; inside the slab they have 3.9 to 4.0 µB on Mn", "CuMnAs's cells are counted as magnetic ones, and its slab's moments needn't cancel", "with spins started as in the bulk, the joined cell has −6.3 µB, and its parts 1.3"], "moments_of_the_structures_atoms_bohr_magnetons": [-0.08, 4.0, -3.91, 0.03, 0.01, 0.01, 0.0, 3.9, -3.93, -0.0, -0.0, -0.02, -0.08, 4.0, -3.9, 0.03, 0.01, 0.01, 0.01, 3.97, -3.95, -0.0, -0.02, -0.02, -0.08, 4.0, -3.91, 0.03, 0.01, 0.01, 0.0, 3.88, -3.95, -0.0, -0.02, -0.02, -0.08, 4.0, -3.9, 0.03, 0.01, 0.01, 0.01, 3.88, -3.95, -0.0, -0.0, 0.02, -0.08, 4.0, -3.91, 0.03, 0.0, 0.01, 0.0, 3.97, -3.93, -0.0, -0.01, -0.02, -0.1, -0.1, -0.0, -0.23, 0.02, -0.12, -0.16, 0.01, -0.14, 0.01, -0.07, -0.08, 0.0, 0.01, 0.0, -0.1, -0.08, -0.0, -0.24, 0.02, -0.1, -0.09, 0.01, -0.1, 0.01, -0.0, -0.05, 0.01, -0.11, 0.0, -0.1, -0.08, -0.0, -0.23, 0.01, -0.09, -0.09, 0.01, -0.14, 0.01, -0.08, -0.05, 0.0, 0.01, -0.0, -0.1, -0.1, -0.0, -0.24, 0.01, -0.12, -0.16, 0.01, -0.1, 0.01, -0.08, -0.08, 0.01, -0.11, -0.0], "structure": {"cell_A": [[3.777, 7.554, 0.0], [-7.554, 3.777, 0.0], [0.0, 0.0, 38.4]], "symbols": "As Mn Mn As Cu Cu As Mn Mn As Cu Cu As Mn Mn As Cu Cu As Mn Mn As Cu Cu As Mn Mn As Cu Cu As Mn Mn As Cu Cu As Mn Mn As Cu Cu As Mn Mn As Cu Cu As Mn Mn As Cu Cu As Mn Mn As Cu Cu Ti Ti N Ti Al Ti Ti N Ti Al Ti Ti N Ti Al Ti Ti N Ti Al Ti Ti N Ti Al Ti Ti N Ti Al Ti Ti N Ti Al Ti Ti N Ti Al Ti Ti N Ti Al Ti Ti N Ti Al Ti Ti N Ti Al Ti Ti N Ti Al", "substrate_atoms": 60, "positions_from_the_learned_potential_A": [[-3.78, 3.78, 7.67], [-1.89, 5.67, 8.14], [-3.78, 3.78, 10.15], [-1.89, 5.67, 10.62], [-3.78, 5.67, 12.28], [-1.89, 3.78, 12.28], [-3.78, 3.78, 13.93], [-1.89, 5.67, 14.41], [-3.78, 3.78, 16.42], [-1.89, 5.67, 16.89], [-3.78, 5.67, 18.55], [-1.89, 3.78, 18.55], [-3.78, 7.55, 7.67], [-1.89, 9.44, 8.14], [-3.78, 7.55, 10.15], [-1.89, 9.44, 10.62], [-3.78, 9.44, 12.28], [-1.89, 7.55, 12.28], [-3.78, 7.55, 13.93], [-1.89, 9.44, 14.41], [-3.78, 7.55, 16.42], [-1.89, 9.44, 16.89], [-3.78, 9.44, 18.55], [-1.89, 7.55, 18.55], [0.0, 0.0, 7.67], [-5.67, 5.67, 8.14], [0.0, 0.0, 10.15], [-5.67, 5.67, 10.62], [-0.0, 1.89, 12.28], [-5.67, 3.78, 12.28], [0.0, 0.0, 13.93], [-5.67, 5.67, 14.41], [0.0, 0.0, 16.42], [-5.67, 5.67, 16.89], [-0.0, 1.89, 18.55], [-5.67, 3.78, 18.55], [-0.0, 3.78, 7.67], [1.89, 5.67, 8.14], [-0.0, 3.78, 10.15], [1.89, 5.67, 10.62], [-0.0, 5.67, 12.28], [-5.67, 7.55, 12.28], [-0.0, 3.78, 13.93], [1.89, 5.67, 14.41], [-0.0, 3.78, 16.42], [1.89, 5.67, 16.89], [-0.0, 5.67, 18.55], [-5.67, 7.55, 18.55], [-0.0, 7.55, 7.67], [-1.89, 1.89, 8.14], [-0.0, 7.55, 10.15], [-1.89, 1.89, 10.62], [-0.0, 9.44, 12.28], [1.89, 7.55, 12.28], [-0.0, 7.55, 13.93], [-1.89, 1.89, 14.41], [-0.0, 7.55, 16.42], [-1.89, 1.89, 16.89], [-0.0, 9.44, 18.55], [1.89, 7.55, 18.55], [-5.65, 7.56, 30.41], [-4.71, 4.72, 30.41], [-3.77, 6.61, 30.73], [-3.77, 6.62, 28.6], [-6.6, 5.67, 28.61], [-5.66, 7.56, 26.59], [-4.71, 4.73, 26.59], [-3.77, 6.62, 26.61], [-3.76, 6.6, 24.62], [-6.58, 5.67, 24.63], [1.89, 3.79, 22.64], [-4.71, 4.73, 22.64], [-3.75, 6.64, 22.59], [-3.62, 7.08, 20.61], [-6.39, 5.57, 20.65], [-7.54, 3.78, 30.41], [-2.83, 8.5, 30.41], [-5.66, 2.83, 30.73], [-5.66, 2.84, 28.6], [-4.71, 9.45, 28.61], [-7.55, 3.78, 26.59], [-2.82, 8.5, 26.59], [-5.66, 2.84, 26.61], [-5.64, 2.85, 24.62], [2.82, 5.68, 24.63], [-7.55, 3.78, 22.66], [-2.83, 8.51, 22.76], [-1.89, 10.37, 22.6], [-2.07, 9.95, 20.61], [2.61, 5.79, 20.65], [-1.88, 5.67, 30.41], [-0.94, 2.84, 30.41], [0.01, 4.72, 30.73], [0.01, 4.73, 28.6], [-2.82, 3.78, 28.61], [-1.88, 5.67, 26.59], [-0.93, 2.84, 26.59], [0.01, 4.73, 26.61], [0.01, 4.74, 24.62], [-2.83, 3.79, 24.62], [-1.88, 5.67, 22.61], [-0.92, 2.83, 22.76], [-0.01, 4.71, 22.6], [-0.15, 4.27, 20.61], [-3.13, 3.91, 20.55], [-3.77, 1.89, 30.41], [0.95, 6.61, 30.41], [-1.88, 0.95, 30.73], [-1.88, 0.95, 28.6], [-0.93, 7.56, 28.61], [-3.77, 1.89, 26.59], [0.95, 6.62, 26.59], [-1.88, 0.95, 26.61], [1.88, 8.5, 24.61], [-0.92, 7.56, 24.62], [-3.77, 1.89, 22.61], [0.94, 6.62, 22.64], [-1.87, 0.97, 22.59], [-1.7, 1.39, 20.61], [-0.64, 7.44, 20.55]], "relaxed_positions_A": [[-3.78, 3.78, 7.67], [-1.89, 5.67, 8.14], [-3.78, 3.78, 10.15], [-1.89, 5.67, 10.62], [-3.78, 5.67, 12.28], [-1.89, 3.78, 12.28], [-3.77, 3.77, 13.95], [-1.89, 5.67, 14.4], [-3.77, 3.75, 16.45], [-1.89, 5.67, 16.88], [-3.79, 5.56, 18.47], [-1.8, 3.76, 18.49], [-3.78, 7.55, 7.67], [-1.89, 9.44, 8.14], [-3.78, 7.55, 10.15], [-1.89, 9.44, 10.62], [-3.78, 9.44, 12.28], [-1.89, 7.55, 12.28], [-3.77, 7.56, 13.96], [-1.88, 9.46, 14.45], [-3.81, 7.51, 16.49], [-1.84, 9.49, 16.98], [-3.8, 9.34, 18.49], [-1.97, 7.58, 18.49], [0.0, 0.0, 7.67], [-5.67, 5.67, 8.14], [0.0, 0.0, 10.15], [-5.67, 5.67, 10.62], [0.0, 1.89, 12.28], [-5.67, 3.78, 12.28], [-0.0, 0.0, 13.95], [-5.66, 5.66, 14.37], [-0.0, 0.0, 16.45], [-5.68, 5.71, 16.83], [0.03, 2.0, 18.49], [-5.7, 3.93, 18.49], [0.0, 3.78, 7.67], [1.89, 5.67, 8.14], [0.0, 3.78, 10.15], [1.89, 5.67, 10.62], [0.0, 5.67, 12.28], [-5.67, 7.55, 12.28], [-0.01, 3.77, 13.96], [1.88, 5.67, 14.37], [0.04, 3.82, 16.49], [1.9, 5.63, 16.83], [0.01, 5.78, 18.47], [-5.66, 7.56, 18.96], [0.0, 7.55, 7.67], [-1.89, 1.89, 8.14], [0.0, 7.55, 10.15], [-1.89, 1.89, 10.62], [0.0, 9.44, 12.28], [1.89, 7.55, 12.28], [-0.01, 7.56, 13.95], [-1.89, 1.87, 14.45], [-0.0, 7.59, 16.45], [-1.93, 1.85, 16.98], [0.0, 9.45, 18.92], [1.92, 7.41, 18.5], [-5.66, 7.56, 30.38], [-4.72, 4.72, 30.39], [-3.77, 6.61, 30.71], [-3.77, 6.62, 28.57], [-6.6, 5.67, 28.58], [-5.66, 7.56, 26.56], [-4.71, 4.73, 26.56], [-3.77, 6.62, 26.58], [-3.78, 6.61, 24.59], [-6.59, 5.66, 24.6], [1.89, 3.78, 22.65], [-4.72, 4.72, 22.67], [-3.76, 6.62, 22.56], [-3.56, 6.96, 20.6], [-6.38, 5.56, 20.6], [-7.55, 3.78, 30.38], [-2.83, 8.5, 30.39], [-5.66, 2.83, 30.71], [-5.66, 2.84, 28.57], [-4.71, 9.45, 28.58], [-7.55, 3.78, 26.56], [-2.83, 8.5, 26.56], [-5.66, 2.84, 26.58], [-5.64, 2.83, 24.58], [2.83, 5.68, 24.6], [-7.55, 3.78, 22.65], [-2.84, 8.51, 22.7], [-1.9, 10.37, 22.54], [-2.15, 10.06, 20.56], [2.61, 5.78, 20.6], [-1.88, 5.67, 30.38], [-0.94, 2.84, 30.39], [0.01, 4.72, 30.71], [0.0, 4.73, 28.57], [-2.83, 3.78, 28.58], [-1.88, 5.67, 26.56], [-0.94, 2.84, 26.56], [0.01, 4.73, 26.58], [0.01, 4.73, 24.59], [-2.84, 3.78, 24.59], [-1.88, 5.67, 22.64], [-0.93, 2.84, 22.7], [-0.01, 4.72, 22.56], [-0.21, 4.39, 20.6], [-3.08, 3.92, 20.54], [-3.77, 1.89, 30.38], [0.95, 6.61, 30.39], [-1.88, 0.95, 30.71], [-1.88, 0.95, 28.57], [-0.94, 7.56, 28.58], [-3.77, 1.89, 26.56], [0.95, 6.62, 26.56], [-1.88, 0.95, 26.58], [1.87, 8.51, 24.58], [-0.93, 7.56, 24.59], [-3.77, 1.9, 22.58], [0.95, 6.62, 22.66], [-1.87, 0.97, 22.54], [-1.62, 1.29, 20.56], [-0.68, 7.42, 20.53]], "largest_force_eV_per_A": 0.054}, "run_times": ["structure search with the learned potential PET-MAD and D3 (120 atoms): 270 s on 16 vCPUs (AMD EPYC).", "r²SCAN+rVV10 relaxation of a slab in our DFT code, 8 runs (60 to 120 atoms): 54 to 3,656 s each on 16 vCPUs (AMD EPYC).", "r²SCAN+rVV10 single point of a slab in our DFT code, 3 runs (120 atoms): 380 to 756 s each on 60 vCPUs (AMD EPYC, Intel Xeon).", "r²SCAN+rVV10 single point of a slab in our DFT code, 4 runs (60 atoms): 40 to 165 s each on 16 vCPUs (AMD EPYC, Intel Xeon)."]}